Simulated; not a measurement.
{"formula": "YIr6B5", "space_group": "C2/m", "property": "relaxed structure and formation energy", "method": {"name": "r²SCAN", "program": "our DFT code", "known_error": "On alloys and other crystals with few anions or none in our tests, it missed measured formation enthalpies by 0.05 eV per atom and volumes by 1.5% on average. Its competing phases and elements may have used any of our builds. Put on one zero, their energies agreed within 0.13 meV per atom in nine of ten, but about one magnetic run in fifty ended in another state."}, "notes": ["A learned potential took the relaxation's first steps, and DFT finished it. No distortion of lower symmetry was looked for, except any that an order of spins or orbitals brings, so the crystal may be unstable against one.", "The values with spin–orbit coupling rest on a further run, with no atom moved. All the others leave it out. In our tests on six compounds, our DFT code and VASP differed by 0.01 eV per atom on average in the coupling's effect on the formation energy.", "The hull is built from a list of measured and predicted phases of these elements, in the same method. Most of those were relaxed by a learned potential and then loosely by DFT, which in a few left the potential's cell as it was.", "In our tests the cohesive energies of 22 transition metals missed by 0.4 eV per atom on average, and a compound carries its elements' errors in proportion.", "The states at the Fermi level are averaged over about 0.1 eV.", "A label such as Ir1 counts that element's sites, in the structure's order.", "The formation energy is relative to hcp Y (ferromagnetic in r²SCAN, unlike the real metal; the moments lower that metal by about 40 meV per Y atom), fcc Ir and α-rhombohedral B.", "Our list of phases has no other structure of this formula, so none was compared."], "values": {"formation_energy_eV_per_atom": -0.512, "energy_above_hull_meV_per_atom": 27, "cohesive_energy_eV_per_atom": 7.0, "band_gap_eV": 0.0, "states_at_fermi_level_per_eV_per_atom": 0.23, "unenhanced_sommerfeld_coefficient_mJ_per_K2_per_mol_of_atoms": 0.55, "density_g_per_cm3": 14.03, "volume_Å3_per_atom": 12.78, "magnetic_order": "none", "formation_energy_with_spin_orbit_eV_per_atom": -0.49, "band_gap_with_spin_orbit_eV": 0.0, "states_at_fermi_level_with_spin_orbit_per_eV_per_atom": 0.24, "dimensions_of_bonding": 3, "is_polar": false, "nearest_neighbours_Å": {"B–B": 1.79, "Ir–B": 2.0, "Y–B": 3.01}, "neighbours": {"Y": "12 B at 3.01 to 3.36 Å and 12 Ir at 3.07 to 3.29 Å [distorted YB₁₂ cuboctahedron]", "Ir1": "5 B (1 at 2.00, 2 at 2.15 and 2 at 2.23 Å), 5 Ir (2 at 2.75, 2 at 2.77 and 1 at 2.94 Å) and 2 Y at 3.21 and 3.29 Å", "Ir2": "3 B (1 at 2.04, 1 at 2.13 and 1 at 2.14 Å), 6 Ir at 2.75 to 2.90 Å and 2 Y at 3.07 and 3.13 Å [1 more B at 2.70 Å]", "B1": "2 Ir at 2.00 Å (180° apart) and 2 Y at 3.17 Å", "B2": "6 Ir (2 at 2.13, 2 at 2.14 and 2 at 2.23 Å) and 3 Y (1 at 3.01 and 2 at 3.36 Å)", "B3": "1 B at 1.79 Å, 4 Ir (2 at 2.04 and 2 at 2.15 Å) and 2 Y at 3.28 Å"}, "lowest_mixture_of_other_formulas": [{"formula": "Y2Ir9B6", "space_group": "P6/mmm", "share_of_atoms": 0.472, "formation_energy_eV_per_atom": -0.657, "structure_is_from": "OQMD"}, {"formula": "IrB", "space_group": "Cmcm", "share_of_atoms": 0.278, "formation_energy_eV_per_atom": -0.26, "structure_is_by_analogy": true}, {"formula": "YIr4B4", "space_group": "P4_2/n", "share_of_atoms": 0.25, "formation_energy_eV_per_atom": -0.625, "structure_is_from": "the Materials Project"}], "energy_above_that_mixture_meV_per_atom": 27}, "structure": {"cell": {"a": 5.803, "b": 9.388, "c": 6.319, "beta": 117}, "sites": [["Y", "2a", 0, 0, 0], ["Ir", "4i", 0.3636, 0, 0.7394], ["Ir", "8j", 0.1261, 0.2541, 0.7478], ["B", "2d", 0, 0.5, 0.5], ["B", "4g", 0, 0.3205, 0], ["B", "4h", 0, 0.0951, 0.5]], "relaxed_in": "r²SCAN", "before_relaxation": {"source": "a calculated one from the Alexandria database", "space_group": "C2/m", "cell": {"a": 5.864, "b": 9.421, "c": 6.355, "beta": 117.04}, "sites": [["Y", "2a", 0, 0, 0], ["Ir", "4i", 0.3628, 0, 0.74], ["Ir", "8j", 0.1266, 0.2553, 0.7474], ["B", "2d", 0, 0.5, 0.5], ["B", "4g", 0, 0.3198, 0], ["B", "4h", 0, 0.0945, 0.5]]}}, "notes_on_the_results": {"notes": ["The relaxed crystal is itself among the listed phases, one from Alexandria.", "No lower state came from starting with parallel spins."]}, "run_times": {"relaxation_and_ground_state": ["The learned potential PET-MAD, first guess at the structure, which DFT may not use (12 atoms): 15 s on 4 vCPUs (AMD EPYC).", "Our DFT code, r²SCAN single point, 2 runs (12 atoms): 11 s (192 k-points, light settings) and 14 s (63 k-points, spin-polarised) on 4 vCPUs (AMD EPYC).", "Our DFT code, r²SCAN single point, 3 runs (12 atoms): from 8 s (192 k-points, spin-polarised, light settings) to 11 s (648 k-points) on 16 vCPUs (AMD EPYC), summing to 28 s.", "Our DFT code, r²SCAN relaxation (12 atoms, 240 k-points, 5 steps): 16 s on 16 vCPUs (AMD EPYC).", "Our DFT code, r²SCAN single point with band energies (12 atoms, 294 k-points, bands at 454 k-points): 15 s on 16 vCPUs (AMD EPYC).", "Our DFT code, r²SCAN single point with density of states (12 atoms, 135 k-points, 1,080-point k-mesh for the density of states): 11 s on 16 vCPUs (AMD EPYC).", "Our DFT code, r²SCAN+SOC single point with density of states (12 atoms, 135 k-points, 1,080-point k-mesh for the density of states): 27 s on 16 vCPUs (AMD EPYC).", "Together these used 29 vCPU-minutes."]}}